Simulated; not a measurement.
{"formula": "HgZn3Te4", "space_group": "Pmn2_1", "property": "relaxed structure and formation energy", "method": {"name": "r²SCAN+rVV10", "program": "dft", "known_error": "On compounds with a large volume per atom in our tests, it missed measured formation enthalpies by 0.06 eV per atom and volumes by 1.7% on average. Its competing phases and elements may have used any of our builds. Put on one zero, their energies agreed within 0.13 meV per atom in nine of ten, but about one magnetic run in fifty ended in another state."}, "notes": ["A learned potential took the relaxation's first steps, and DFT finished it. No distortion of lower symmetry was looked for, except any that an order of spins or orbitals brings, so the crystal may be unstable against one.", "The values with spin–orbit coupling rest on a further run, with no atom moved. All the others leave it out.", "The hull is built from a list of measured and predicted phases of these elements, in the same method. Most of those were relaxed by a learned potential and then loosely by DFT, which in a few left the potential's cell as it was.", "A label such as Zn1 counts that element's sites, in the structure's order.", "The formation energy is relative to solid Hg, hcp Zn and trigonal Te.", "Our list of phases has no other structure of this formula, so none was compared.", "Without spin–orbit coupling, a narrow gap in r²SCAN+rVV10 of a compound of Sb, Te, Hg or Tl can be too wide as well as too narrow.", "With spin–orbit coupling a gap in r²SCAN+rVV10 is usually too narrow, so it needn't be nearer the real one than the gap without."], "structure": {"cell": {"a": 8.719, "b": 7.549, "c": 7.193}, "sites": [["Hg", "2a", 0, 0.1658, 0], ["Zn", "2a", 0, 0.8273, 0.4953], ["Zn", "4b", 0.2496, 0.335, 0.4935], ["Te", "2a", 0, 0.1617, 0.3906], ["Te", "2a", 0, 0.8155, 0.8617], ["Te", "4b", 0.2388, 0.6594, 0.3604]], "relaxed_in": "r²SCAN+rVV10", "before_relaxation": {"source": "a calculated one from the Alexandria database", "space_group": "Pmn2_1", "cell": {"a": 8.874, "b": 7.682, "c": 7.306}, "sites": [["Hg", "2a", 0, 0.1659, 0], ["Zn", "2a", 0, 0.8279, 0.4977], ["Zn", "4b", 0.2495, 0.3351, 0.4959], ["Te", "2a", 0, 0.1621, 0.3921], ["Te", "2a", 0, 0.8151, 0.8645], ["Te", "4b", 0.2384, 0.6593, 0.3631]]}}, "values": {"formation_energy_eV_per_atom": -0.432, "energy_above_hull_meV_per_atom": 9, "cohesive_energy_eV_per_atom": 2.41, "band_gap_eV": 1.18, "gap_is_direct": true, "least_direct_gap_eV": 1.18, "density_g_per_cm3": 6.36, "volume_Å3_per_atom": 29.59, "magnetic_order": "none", "formation_energy_with_spin_orbit_eV_per_atom": -0.43, "band_gap_with_spin_orbit_eV": 0.93, "least_direct_gap_with_spin_orbit_eV": 0.93, "dimensions_of_bonding": 3, "is_polar": true, "nearest_neighbours_Å": {"Zn–Te": 2.62, "Hg–Te": 2.81}, "neighbours": {"Hg": "4 Te (1 at 2.81, 2 at 2.82 and 1 at 2.83 Å) [HgTe₄ tetrahedron]", "Zn1": "4 Te (2 at 2.62, 1 at 2.63 and 1 at 2.64 Å) [ZnTe₄ tetrahedron]", "Zn2": "4 Te (1 at 2.63 and 3 at 2.64 Å) [ZnTe₄ tetrahedron]", "Te1": "3 Zn (1 at 2.63 and 2 at 2.64 Å) and 1 Hg at 2.81 Å", "Te2": "3 Zn at 2.64 Å and 1 Hg at 2.83 Å", "Te3": "3 Zn (1 at 2.62, 1 at 2.63 and 1 at 2.64 Å) and 1 Hg at 2.82 Å"}, "lowest_mixture_of_other_formulas": [{"formula": "ZnTe", "space_group": "F-43m", "share_of_atoms": 0.75, "formation_energy_eV_per_atom": -0.534, "structure_is_from": "the Materials Project"}, {"formula": "HgTe", "space_group": "F-43m", "share_of_atoms": 0.25, "formation_energy_eV_per_atom": -0.161, "structure_is_from": "the Materials Project"}], "energy_above_that_mixture_meV_per_atom": 9}, "notes_on_the_results": {"notes": ["Through its 4 Te, Hg shares corners with 12 Zn. Through its 4 Te, each Zn shares corners with 4 Hg and 8 Zn (Zn–Te–Zn 110 to 113°).", "No moments survive from a start with parallel spins.", "The band gap is direct, at Γ."]}, "run_times": {"relaxation_and_ground_state": ["The learned potential PET-MAD, first guess at the structure, which DFT may not use (16 atoms): 9 s on 4 vCPUs (AMD EPYC).", "r²SCAN+rVV10 single point, 2 runs (16 atoms): 23 s (3×3×3 k-mesh) and 44 s (24 k-points, spin-polarised) on 4 vCPUs (AMD EPYC).", "r²SCAN+rVV10 single point (16 atoms, 96 k-points): 14 s on 16 vCPUs (AMD EPYC).", "r²SCAN+rVV10 relaxation (16 atoms, 24 k-points, 4 steps): 10 s on 16 vCPUs (AMD EPYC).", "r²SCAN+rVV10 single point with band energies (16 atoms, 24 k-points, bands at 54 k-points): 22 s on 16 vCPUs (AMD EPYC).", "r²SCAN+rVV10 single point with band energies (16 atoms, 24 k-points, bands at 4 k-points): 21 s on 4 vCPUs (AMD EPYC).", "r²SCAN+rVV10+SOC single point with band energies, 2 runs (16 atoms, 3×3×3 k-mesh): 26 s (with a search for the band edges over many further k-points) and 27 s (bands at 12 k-points) on 16 vCPUs (AMD EPYC).", "Together these used 33 vCPU-minutes."]}}